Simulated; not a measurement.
{"formula": "CuAuAl", "space_group": "I4mm", "property": "Mössbauer parameters", "of": {"nucleus": "197Au"}, "method": {"name": "r²SCAN", "program": "dft", "known_error": "Those of linear gold(I) were 11 to 38% too small, and those of square-planar gold(III) up to 1.9 mm/s off, most of all where the measured one is near zero."}, "notes": ["Spin–orbit coupling is left out, which can move the gradients at and beside Au. In our tests it moved some heavy elements' by next to nothing, and Bi's in Bi₂Se₃ by over half.", "The line was fitted to shifts from −1.47 to +2.45 mm/s, so one outside that range may be further off."], "values": {"sites": {"Au": {"isomer_shift_mm_per_s": null, "quadrupole_splitting_mm_per_s": -2.44, "Vzz_1e21_V_per_m2": -23.0, "asymmetry": 0, "Vzz_axis": "along c (along its bonds to Al and Cu)"}}}, "structure": {"cell": {"a": 3.218, "c": 8.321}, "sites": [["Cu", "2a", 0, 0, 0], ["Au", "2a", 0, 0, 0.3228], ["Al", "2a", 0, 0, 0.6512]], "relaxed_in": "r²SCAN", "starting_structure": "a calculated one from the Alexandria database"}, "ground_state": {"method": "r²SCAN", "program": "dft", "energy_above_hull_meV_per_atom": 13, "magnetic_order": "none"}, "notes_on_the_results": {"notes": ["The parameters are for atoms at rest. Velocities are for the γ ray of 77.3 keV. The splitting has the sign of eQVzz, for the ground level's tabulated quadrupole moment Q of +547 mb (Stone, IAEA, INDC(NDS)-0833, 2021).", "At Au the isomer shift comes out as +2.99 mm/s.", "By Löwdin's projections in the DFT code, Au's d orbitals hold 9.63 electrons, and dxy + dx²−y² − (dxz + dyz)/2 − dz² is +0.03, with z along the axis of Vzz. These counts move charge from anions to cations, so they compare only between sites with like neighbours, and to about 0.03 electron. A positive imbalance makes Vzz more positive, but uneven p orbitals, which aren't counted, often outweigh it.", "The isomer shift is against a source in Pt, from the density at the nucleus by a straight line that is fitted to the measured shifts of 12 sites. It misses those by nearly a fifth of their range, so the shift isn't given as a value."]}, "run_times": {"this_property": ["r²SCAN single point with electric field gradients (3 atoms, 23,328 k-points): 56 s on 4 vCPUs (Intel Xeon).", "r²SCAN single point with electric field gradients on a coarser k-mesh as a check (3 atoms, 9,375 k-points): 29 s on 4 vCPUs (Intel Xeon).", "r²SCAN single point (3 atoms, 5,400 k-points): 21 s on 4 vCPUs (AMD EPYC).", "Together these used 7.1 vCPU-minutes."]}}